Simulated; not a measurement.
{"material": "amorphous Y₀.₇Lu₀.₃O₁.₅ on GaN", "family": "amorphous insulators on GaN and silicon carbide", "design": {"channel": "GaN", "host": "Y", "guest": "Lu", "share": 0.3, "nitrogen": 0}, "what": "one periodic stack of amorphous Y₀.₇Lu₀.₃O₁.₅ and GaN(0001), with two interfaces", "formula": "Ga120Lu12Y28H18N120O69", "method": "Quenched from the melt with the learned potential PET-MAD, and partly relaxed in r²SCAN with the channel's inner planes held. The barriers use this stack's line-up, HSE06 edges for the channel, and dielectric-dependent PBE0 edges for the vibrating glass. The channel is two mirrored halves, whose backs are capped with hydrogen and face each other across a gap.", "check_against_measurements": {"summary": "Barriers for holes were compared with 18 photoemission values from three groups, mostly of simple oxides on GaN. A change of insulator within one group's values was 0.63 eV off, against 1.03 eV for predicting no change, but among the metal oxides alone it was hardly better than predicting no change. Barriers for electrons failed the same check (1.6 eV off, no better than no change), and oxynitrides, the interface's own dipole and the other properties are unchecked.", "properties": {"barrier for holes": {"bar": "missed, with an error in a change of 0.63 eV, where 0.5 was allowed and predicting no change gives 1.03", "least_change_taken_as_resolved": "0.65 eV"}}, "failed": {"barrier for electrons": "an error in a change of 1.63 eV, against a bar of 0.50 and 1.60 for predicting no change"}}, "known_limit": "Against 12 measured cases on GaN and SiC, ten of this method's conduction edges were within about 0.8 eV, as often high as low. MgO's was about 3 eV too low, and that of an oxide of Al and Ti 1.5 eV too high. So a change in the barrier for electrons between insulators was no better than predicting none.", "caveats": ["By our own rule, a cell is partly crystallised if its cations' strongest Bragg peak is over half a perfect crystal's. Glassy ones have 0.15 to 0.4 of it, and some lie between.", "The hybrid's gaps of these glasses can miss those of real films by about 2 eV either way. Silica's is 9.9 eV against a measured 8.9 (Afanas'ev and Stesmans, 2000), and MgO's barriers on GaN are 2.3 eV for holes and 0.1 for electrons, against a measured 1.2 and 2.8 (Supardan and colleagues, 2019)."], "quench_ps": 13.8, "partly_crystallised": false, "strongest_bragg_peak_of_the_cations": 0.44, "barriers_ev": {"electrons": 2.199, "holes": 0.258}, "r2scan_gap_at_one_k_point_ev": 1.571, "largest_force_left_ev_angstrom": 0.084, "structure_from_learned_potential": {"lattice_angstrom": [[9.567, 5.524, 0.0], [-9.567, 5.524, 0.0], [0.0, 0.0, 45.889]], "sites_fractional": [["Ga", 0.0088, 0.503, 0.6103], ["Ga", 0.1586, 0.8366, 0.6078], ["Ga", 0.9974, 0.0023, 0.6114], ["Ga", 0.1651, 0.3357, 0.6139], ["Ga", 0.3337, 0.6799, 0.6128], ["Ga", 0.3344, 0.1665, 0.6023], ["Ga", 0.4935, 0.4971, 0.6121], ["Ga", 0.669, 0.828, 0.6125], ["Ga", 0.5053, 0.0055, 0.6121], ["Ga", 0.6731, 0.3414, 0.6133], ["Ga", 0.8332, 0.6692, 0.6132], ["Ga", 0.8304, 0.1645, 0.6103], ["N", 0.1691, 0.6745, 0.5962], ["N", 0.3367, 0.0004, 0.5963], ["N", 0.1679, 0.1705, 0.5978], ["N", 0.3295, 0.506, 0.5993], ["N", 0.5054, 0.8387, 0.5984], ["N", 0.5029, 0.3346, 0.5972], ["N", 0.6635, 0.6592, 0.5978], ["N", 0.8295, 0.9967, 0.5968], ["N", 0.6659, 0.1728, 0.5975], ["N", 0.8393, 0.5055, 0.5984], ["N", 0.9902, 0.8343, 0.5959], ["N", 0.0007, 0.3314, 0.5973], ["Ga", 0.1674, 0.667, 0.5542], ["Ga", 0.3345, 0.9982, 0.5534], ["Ga", 0.1642, 0.1672, 0.5541], ["Ga", 0.3325, 0.501, 0.5559], ["Ga", 0.5012, 0.8338, 0.5555], ["Ga", 0.5034, 0.336, 0.554], ["Ga", 0.6671, 0.6662, 0.5553], ["Ga", 0.832, 0.9989, 0.5548], ["Ga", 0.6664, 0.1677, 0.5551], ["Ga", 0.8344, 0.5013, 0.5555], ["Ga", 0.9972, 0.8328, 0.5542], ["Ga", 0.0001, 0.3328, 0.5549], ["N", 0.0, 0.5, 0.5409], ["N", 0.1667, 0.8333, 0.5409], ["N", 0.0, 0.0, 0.5409], ["N", 0.1667, 0.3333, 0.5409], ["N", 0.3333, 0.6667, 0.5409], ["N", 0.3333, 0.1667, 0.5409], ["N", 0.5, 0.5, 0.5409], ["N", 0.6667, 0.8333, 0.5409], ["N", 0.5, 0.0, 0.5409], ["N", 0.6667, 0.3333, 0.5409], ["N", 0.8333, 0.6667, 0.5409], ["N", 0.8333, 0.1667, 0.5409], ["Ga", 0.0, 0.5, 0.4982], ["Ga", 0.1667, 0.8333, 0.4982], ["Ga", 0.0, 0.0, 0.4982], ["Ga", 0.1667, 0.3333, 0.4982], ["Ga", 0.3333, 0.6667, 0.4982], ["Ga", 0.3333, 0.1667, 0.4982], ["Ga", 0.5, 0.5, 0.4982], ["Ga", 0.6667, 0.8333, 0.4982], ["Ga", 0.5, 0.0, 0.4982], ["Ga", 0.6667, 0.3333, 0.4982], ["Ga", 0.8333, 0.6667, 0.4982], ["Ga", 0.8333, 0.1667, 0.4982], ["N", 0.1667, 0.6667, 0.4843], ["N", 0.3333, 1.0, 0.4843], ["N", 0.1667, 0.1667, 0.4843], ["N", 0.3333, 0.5, 0.4843], ["N", 0.5, 0.8333, 0.4843], ["N", 0.5, 0.3333, 0.4843], ["N", 0.6667, 0.6667, 0.4843], ["N", 0.8333, 1.0, 0.4843], ["N", 0.6667, 0.1667, 0.4843], ["N", 0.8333, 0.5, 0.4843], ["N", 0.0, 0.8333, 0.4843], ["N", 1.0, 0.3333, 0.4843], ["Ga", 0.1667, 0.6667, 0.4416], ["Ga", 0.3333, 1.0, 0.4416], ["Ga", 0.1667, 0.1667, 0.4416], ["Ga", 0.3333, 0.5, 0.4416], ["Ga", 0.5, 0.8333, 0.4416], ["Ga", 0.5, 0.3333, 0.4416], ["Ga", 0.6667, 0.6667, 0.4416], ["Ga", 0.8333, 1.0, 0.4416], ["Ga", 0.6667, 0.1667, 0.4416], ["Ga", 0.8333, 0.5, 0.4416], ["Ga", 0.0, 0.8333, 0.4416], ["Ga", 1.0, 0.3333, 0.4416], ["N", 0.0, 0.5, 0.4277], ["N", 0.1667, 0.8333, 0.4277], ["N", 0.0, 0.0, 0.4277], ["N", 0.1667, 0.3333, 0.4277], ["N", 0.3333, 0.6667, 0.4277], ["N", 0.3333, 0.1667, 0.4277], ["N", 0.5, 0.5, 0.4277], ["N", 0.6667, 0.8333, 0.4277], ["N", 0.5, 0.0, 0.4277], ["N", 0.6667, 0.3333, 0.4277], ["N", 0.8333, 0.6667, 0.4277], ["N", 0.8333, 0.1667, 0.4277], ["Ga", 0.0, 0.5, 0.385], ["Ga", 0.1667, 0.8333, 0.385], ["Ga", 0.0, 0.0, 0.385], ["Ga", 0.1667, 0.3333, 0.385], ["Ga", 0.3333, 0.6667, 0.385], ["Ga", 0.3333, 0.1667, 0.385], ["Ga", 0.5, 0.5, 0.385], ["Ga", 0.6667, 0.8333, 0.385], ["Ga", 0.5, 0.0, 0.385], ["Ga", 0.6667, 0.3333, 0.385], ["Ga", 0.8333, 0.6667, 0.385], ["Ga", 0.8333, 0.1667, 0.385], ["N", 0.1667, 0.6667, 0.3711], ["N", 0.3333, 1.0, 0.3711], ["N", 0.1667, 0.1667, 0.3711], ["N", 0.3333, 0.5, 0.3711], ["N", 0.5, 0.8333, 0.3711], ["N", 0.5, 0.3333, 0.3711], ["N", 0.6667, 0.6667, 0.3711], ["N", 0.8333, 1.0, 0.3711], ["N", 0.6667, 0.1667, 0.3711], ["N", 0.8333, 0.5, 0.3711], ["N", 0.0, 0.8333, 0.3711], ["N", 1.0, 0.3333, 0.3711], ["H", 0.3333, 1.0, 0.3489], ["H", 0.1667, 0.1667, 0.3489], ["H", 0.3333, 0.5, 0.3489], ["H", 0.5, 0.8333, 0.3489], ["H", 0.6667, 0.6667, 0.3489], ["H", 0.6667, 0.1667, 0.3489], ["H", 0.8333, 0.5, 0.3489], ["H", 0.0, 0.8333, 0.3489], ["H", 1.0, 0.3333, 0.3489], ["Ga", 0.0038, 0.5051, 0.9958], ["Ga", 0.1656, 0.832, 0.9984], ["Ga", 0.9958, 0.0011, 0.9981], ["Ga", 0.166, 0.3349, 0.0071], ["Ga", 0.3318, 0.67, 0.9996], ["Ga", 0.3329, 0.1688, 0.9978], ["Ga", 0.4997, 0.5009, 0.0006], ["Ga", 0.667, 0.8365, 0.9996], ["Ga", 0.4997, 0.0014, 0.0074], ["Ga", 0.668, 0.3363, 0.9986], ["Ga", 0.8341, 0.6686, 0.0071], ["Ga", 0.835, 0.1693, 0.999], ["N", 0.165, 0.6672, 0.0138], ["N", 0.3314, 0.0017, 0.0136], ["N", 0.1655, 0.166, 0.0136], ["N", 0.3333, 0.5031, 0.0145], ["N", 0.4998, 0.8341, 0.0149], ["N", 0.5, 0.3332, 0.0136], ["N", 0.6665, 0.6692, 0.0146], ["N", 0.8325, 0.0025, 0.0141], ["N", 0.6681, 0.17, 0.0139], ["N", 0.836, 0.501, 0.0134], ["N", 0.0011, 0.8373, 0.0139], ["N", 0.9995, 0.3377, 0.0137], ["Ga", 0.1659, 0.6663, 0.0559], ["Ga", 0.3313, 0.0001, 0.0569], ["Ga", 0.1666, 0.165, 0.0569], ["Ga", 0.3346, 0.5018, 0.0574], ["Ga", 0.5, 0.832, 0.0575], ["Ga", 0.4999, 0.3327, 0.056], ["Ga", 0.6656, 0.6672, 0.0575], ["Ga", 0.8335, 0.0004, 0.0562], ["Ga", 0.6685, 0.1686, 0.0571], ["Ga", 0.8342, 0.4986, 0.0567], ["Ga", 0.002, 0.8356, 0.057], ["Ga", 0.9985, 0.3343, 0.0568], ["N", 0.0, 0.5, 0.0705], ["N", 0.1667, 0.8333, 0.0705], ["N", 0.0, 0.0, 0.0705], ["N", 0.1667, 0.3333, 0.0705], ["N", 0.3333, 0.6667, 0.0705], ["N", 0.3333, 0.1667, 0.0705], ["N", 0.5, 0.5, 0.0705], ["N", 0.6667, 0.8333, 0.0705], ["N", 0.5, 0.0, 0.0705], ["N", 0.6667, 0.3333, 0.0705], ["N", 0.8333, 0.6667, 0.0705], ["N", 0.8333, 0.1667, 0.0705], ["Ga", 0.0, 0.5, 0.1132], ["Ga", 0.1667, 0.8333, 0.1132], ["Ga", 0.0, 0.0, 0.1132], ["Ga", 0.1667, 0.3333, 0.1132], ["Ga", 0.3333, 0.6667, 0.1132], ["Ga", 0.3333, 0.1667, 0.1132], ["Ga", 0.5, 0.5, 0.1132], ["Ga", 0.6667, 0.8333, 0.1132], ["Ga", 0.5, 0.0, 0.1132], ["Ga", 0.6667, 0.3333, 0.1132], ["Ga", 0.8333, 0.6667, 0.1132], ["Ga", 0.8333, 0.1667, 0.1132], ["N", 0.1667, 0.6667, 0.1271], ["N", 0.3333, 1.0, 0.1271], ["N", 0.1667, 0.1667, 0.1271], ["N", 0.3333, 0.5, 0.1271], ["N", 0.5, 0.8333, 0.1271], ["N", 0.5, 0.3333, 0.1271], ["N", 0.6667, 0.6667, 0.1271], ["N", 0.8333, 1.0, 0.1271], ["N", 0.6667, 0.1667, 0.1271], ["N", 0.8333, 0.5, 0.1271], ["N", 0.0, 0.8333, 0.1271], ["N", 1.0, 0.3333, 0.1271], ["Ga", 0.1667, 0.6667, 0.1698], ["Ga", 0.3333, 1.0, 0.1698], ["Ga", 0.1667, 0.1667, 0.1698], ["Ga", 0.3333, 0.5, 0.1698], ["Ga", 0.5, 0.8333, 0.1698], ["Ga", 0.5, 0.3333, 0.1698], ["Ga", 0.6667, 0.6667, 0.1698], ["Ga", 0.8333, 1.0, 0.1698], ["Ga", 0.6667, 0.1667, 0.1698], ["Ga", 0.8333, 0.5, 0.1698], ["Ga", 0.0, 0.8333, 0.1698], ["Ga", 1.0, 0.3333, 0.1698], ["N", 0.0, 0.5, 0.1837], ["N", 0.1667, 0.8333, 0.1837], ["N", 0.0, 0.0, 0.1837], ["N", 0.1667, 0.3333, 0.1837], ["N", 0.3333, 0.6667, 0.1837], ["N", 0.3333, 0.1667, 0.1837], ["N", 0.5, 0.5, 0.1837], ["N", 0.6667, 0.8333, 0.1837], ["N", 0.5, 0.0, 0.1837], ["N", 0.6667, 0.3333, 0.1837], ["N", 0.8333, 0.6667, 0.1837], ["N", 0.8333, 0.1667, 0.1837], ["Ga", 0.0, 0.5, 0.2264], ["Ga", 0.1667, 0.8333, 0.2264], ["Ga", 0.0, 0.0, 0.2264], ["Ga", 0.1667, 0.3333, 0.2264], ["Ga", 0.3333, 0.6667, 0.2264], ["Ga", 0.3333, 0.1667, 0.2264], ["Ga", 0.5, 0.5, 0.2264], ["Ga", 0.6667, 0.8333, 0.2264], ["Ga", 0.5, 0.0, 0.2264], ["Ga", 0.6667, 0.3333, 0.2264], ["Ga", 0.8333, 0.6667, 0.2264], ["Ga", 0.8333, 0.1667, 0.2264], ["N", 0.1667, 0.6667, 0.2403], ["N", 0.3333, 1.0, 0.2403], ["N", 0.1667, 0.1667, 0.2403], ["N", 0.3333, 0.5, 0.2403], ["N", 0.5, 0.8333, 0.2403], ["N", 0.5, 0.3333, 0.2403], ["N", 0.6667, 0.6667, 0.2403], ["N", 0.8333, 1.0, 0.2403], ["N", 0.6667, 0.1667, 0.2403], ["N", 0.8333, 0.5, 0.2403], ["N", 0.0, 0.8333, 0.2403], ["N", 1.0, 0.3333, 0.2403], ["H", 0.3333, 1.0, 0.2626], ["H", 0.1667, 0.1667, 0.2626], ["H", 0.3333, 0.5, 0.2626], ["H", 0.5, 0.8333, 0.2626], ["H", 0.6667, 0.6667, 0.2626], ["H", 0.6667, 0.1667, 0.2626], ["H", 0.8333, 0.5, 0.2626], ["H", 0.0, 0.8333, 0.2626], ["H", 1.0, 0.3333, 0.2626], ["O", 0.7354, 0.9748, 0.8155], ["O", 0.3809, 0.0623, 0.8515], ["Y", 0.4956, 0.8554, 0.8099], ["Lu", 0.8676, 0.6919, 0.7489], ["Y", 0.545, 0.845, 0.6786], ["Y", 0.5586, 0.3399, 0.7445], ["O", 0.4994, 0.6611, 0.8189], ["O", 0.8494, 0.6586, 0.7949], ["Lu", 0.4823, 0.0164, 0.8869], ["Lu", 0.3806, 0.4394, 0.8053], ["Y", 0.6785, 0.1903, 0.6788], ["O", 0.4993, 0.0124, 0.6534], ["O", 0.5741, 0.8489, 0.7608], ["O", 0.5248, 0.8794, 0.8577], ["O", 0.9663, 0.9935, 0.7118], ["O", 0.136, 0.514, 0.7221], ["O", 0.348, 0.6476, 0.9031], ["O", 0.1456, 0.8894, 0.6445], ["O", 0.6989, 0.086, 0.904], ["Y", 0.6259, 0.5907, 0.6812], ["Y", 0.7702, 0.9898, 0.8666], ["O", 0.1531, 0.9783, 0.8148], ["O", 0.6961, 0.3682, 0.6534], ["Lu", 0.011, 0.0619, 0.8099], ["Lu", 0.8124, 0.0072, 0.9342], ["Lu", 0.0007, 0.8784, 0.6773], ["O", 0.245, 0.0573, 0.6951], ["O", 0.3428, 0.6811, 0.9605], ["O", 0.5682, 0.5115, 0.7749], ["O", 0.5245, 0.2251, 0.8993], ["O", 0.0287, 0.4061, 0.8961], ["O", 0.6729, 0.7899, 0.8983], ["Y", 0.0859, 0.7569, 0.7991], ["Y", 0.7909, 0.9572, 0.7415], ["Lu", 0.5026, 0.6653, 0.9342], ["O", 0.1648, 0.3258, 0.6549], ["O", 0.6201, 0.1997, 0.7238], ["O", 0.8064, 0.1425, 0.649], ["Y", 0.9556, 0.1586, 0.6816], ["Lu", 0.6963, 0.4535, 0.8115], ["O", 0.6575, 0.8349, 0.9604], ["O", 0.0823, 0.7062, 0.8451], ["O", 0.9866, 0.9982, 0.9589], ["O", 0.7148, 0.0204, 0.703], ["O", 0.5172, 0.4952, 0.9008], ["Y", 0.316, 0.2757, 0.6807], ["Y", 0.1949, 0.6832, 0.9288], ["O", 0.8413, 0.1804, 0.9598], ["O", 0.3088, 0.5189, 0.7709], ["Y", 0.7862, 0.199, 0.805], ["O", 0.005, 0.5819, 0.7644], ["O", 0.3145, 0.4066, 0.8514], ["O", 0.0798, 0.7327, 0.6963], ["Y", 0.1616, 0.0629, 0.7411], ["Y", 0.222, 0.5265, 0.6788], ["O", 0.3798, 0.1298, 0.7577], ["Y", 0.4682, 0.6299, 0.8681], ["O", 0.993, 0.0271, 0.6507], ["O", 0.8988, 0.9134, 0.7761], ["O", 0.1786, 0.2189, 0.7805], ["Y", 0.1035, 0.268, 0.8776], ["Y", 0.1483, 0.9883, 0.9308], ["Y", 0.2892, 0.8985, 0.6754], ["O", 0.9095, 0.2203, 0.7634], ["Lu", 0.136, 0.3521, 0.7519], ["O", 0.0557, 0.5183, 0.6489], ["O", 0.479, 0.4123, 0.7103], ["O", 0.8929, 0.3288, 0.695], ["Y", 0.7407, 0.7627, 0.8128], ["Y", 0.8362, 0.3349, 0.9275], ["O", 0.4483, 0.6354, 0.6976], ["O", 0.9955, 0.8282, 0.9011], ["O", 0.7203, 0.3434, 0.7758], ["O", 0.8995, 0.8917, 0.8454], ["Y", 0.4952, 0.0056, 0.7483], ["O", 0.9675, 0.1988, 0.8384], ["O", 0.3263, 0.1698, 0.9583], ["O", 0.5004, 0.5085, 0.9616], ["O", 0.1686, 0.269, 0.7136], ["O", 0.8426, 0.6773, 0.6552], ["O", 0.3795, 0.8547, 0.7138], ["O", 0.0096, 0.5054, 0.9564], ["Y", 0.9064, 0.5301, 0.6764], ["O", 0.2742, 0.8925, 0.9038], ["O", 0.3059, 0.8372, 0.7818], ["O", 0.8314, 0.502, 0.8982], ["O", 0.3364, 0.723, 0.6526], ["Lu", 0.1805, 0.7158, 0.7376], ["O", 0.2208, 0.1454, 0.8866], ["Y", 0.7856, 0.673, 0.8877], ["Y", 0.5084, 0.342, 0.935], ["Lu", 0.3767, 0.0951, 0.8055], ["O", 0.7839, 0.5125, 0.7188], ["O", 0.1629, 0.832, 0.9594], ["Y", 0.1422, 0.9183, 0.8643], ["O", 0.6805, 0.5899, 0.8456], ["O", 0.4658, 0.449, 0.6508], ["O", 0.6562, 0.78, 0.6517], ["O", 0.4696, 0.3071, 0.8193], ["O", 0.5582, 0.0721, 0.7961], ["O", 0.9454, 0.0842, 0.8984], ["O", 0.7176, 0.7334, 0.7249], ["Lu", 0.421, 0.2791, 0.8672], ["Y", 0.8693, 0.3822, 0.7406], ["O", 0.086, 0.8446, 0.7506], ["Y", 0.4971, 0.6307, 0.7444], ["Y", 0.957, 0.4969, 0.8638], ["O", 0.6793, 0.3433, 0.9591], ["O", 0.7981, 0.3607, 0.8341]]}, "structure_after_r2scan": {"lattice_angstrom": [[9.567, 5.524, 0.0], [-9.567, 5.524, 0.0], [0.0, 0.0, 45.889]], "sites_fractional": [["Ga", 0.0083, 0.5001, 0.6108], ["Ga", 0.1579, 0.8325, 0.6079], ["Ga", 0.9978, 0.9996, 0.6115], ["Ga", 0.1654, 0.3333, 0.6137], ["Ga", 0.333, 0.6754, 0.6133], ["Ga", 0.3352, 0.1647, 0.6029], ["Ga", 0.4944, 0.4943, 0.6126], ["Ga", 0.6687, 0.8251, 0.6131], ["Ga", 0.5047, 0.0018, 0.6125], ["Ga", 0.6733, 0.338, 0.6134], ["Ga", 0.8328, 0.6662, 0.6133], ["Ga", 0.83, 0.1605, 0.611], ["N", 0.1691, 0.671, 0.5963], ["N", 0.336, 0.9976, 0.5966], ["N", 0.1683, 0.1682, 0.5976], ["N", 0.3305, 0.5033, 0.5993], ["N", 0.5047, 0.8352, 0.5986], ["N", 0.5039, 0.3325, 0.5971], ["N", 0.6636, 0.6572, 0.5979], ["N", 0.8297, 0.9938, 0.597], ["N", 0.666, 0.1693, 0.5977], ["N", 0.8395, 0.5031, 0.5984], ["N", 0.9904, 0.832, 0.5959], ["N", 0.9997, 0.3282, 0.5975], ["Ga", 0.1674, 0.6665, 0.5545], ["Ga", 0.3346, 0.998, 0.5538], ["Ga", 0.1644, 0.1671, 0.5544], ["Ga", 0.3328, 0.501, 0.5561], ["Ga", 0.5011, 0.8334, 0.5559], ["Ga", 0.5035, 0.3359, 0.5543], ["Ga", 0.667, 0.666, 0.5556], ["Ga", 0.8319, 0.9985, 0.5552], ["Ga", 0.6666, 0.1674, 0.5554], ["Ga", 0.8345, 0.5013, 0.5557], ["Ga", 0.997, 0.8326, 0.5544], ["Ga", 0.9998, 0.3324, 0.5553], ["N", 0.0, 0.5, 0.5409], ["N", 0.1667, 0.8333, 0.5409], ["N", 0.0, 0.0, 0.5409], ["N", 0.1667, 0.3333, 0.5409], ["N", 0.3333, 0.6667, 0.5409], ["N", 0.3333, 0.1667, 0.5409], ["N", 0.5, 0.5, 0.5409], ["N", 0.6667, 0.8333, 0.5409], ["N", 0.5, 0.0, 0.5409], ["N", 0.6667, 0.3333, 0.5409], ["N", 0.8333, 0.6667, 0.5409], ["N", 0.8333, 0.1667, 0.5409], ["Ga", 0.0, 0.5, 0.4982], ["Ga", 0.1667, 0.8333, 0.4982], ["Ga", 0.0, 0.0, 0.4982], ["Ga", 0.1667, 0.3333, 0.4982], ["Ga", 0.3333, 0.6667, 0.4982], ["Ga", 0.3333, 0.1667, 0.4982], ["Ga", 0.5, 0.5, 0.4982], ["Ga", 0.6667, 0.8333, 0.4982], ["Ga", 0.5, 0.0, 0.4982], ["Ga", 0.6667, 0.3333, 0.4982], ["Ga", 0.8333, 0.6667, 0.4982], ["Ga", 0.8333, 0.1667, 0.4982], ["N", 0.1667, 0.6667, 0.4843], ["N", 0.3333, 1.0, 0.4843], ["N", 0.1667, 0.1667, 0.4843], ["N", 0.3333, 0.5, 0.4843], ["N", 0.5, 0.8333, 0.4843], ["N", 0.5, 0.3333, 0.4843], ["N", 0.6667, 0.6667, 0.4843], ["N", 0.8333, 1.0, 0.4843], ["N", 0.6667, 0.1667, 0.4843], ["N", 0.8333, 0.5, 0.4843], ["N", 0.0, 0.8333, 0.4843], ["N", 1.0, 0.3333, 0.4843], ["Ga", 0.1667, 0.6667, 0.4416], ["Ga", 0.3333, 1.0, 0.4416], ["Ga", 0.1667, 0.1667, 0.4416], ["Ga", 0.3333, 0.5, 0.4416], ["Ga", 0.5, 0.8333, 0.4416], ["Ga", 0.5, 0.3333, 0.4416], ["Ga", 0.6667, 0.6667, 0.4416], ["Ga", 0.8333, 1.0, 0.4416], ["Ga", 0.6667, 0.1667, 0.4416], ["Ga", 0.8333, 0.5, 0.4416], ["Ga", 0.0, 0.8333, 0.4416], ["Ga", 1.0, 0.3333, 0.4416], ["N", 0.0, 0.5, 0.4277], ["N", 0.1667, 0.8333, 0.4277], ["N", 0.0, 0.0, 0.4277], ["N", 0.1667, 0.3333, 0.4277], ["N", 0.3333, 0.6667, 0.4277], ["N", 0.3333, 0.1667, 0.4277], ["N", 0.5, 0.5, 0.4277], ["N", 0.6667, 0.8333, 0.4277], ["N", 0.5, 0.0, 0.4277], ["N", 0.6667, 0.3333, 0.4277], ["N", 0.8333, 0.6667, 0.4277], ["N", 0.8333, 0.1667, 0.4277], ["Ga", 0.0, 0.5, 0.385], ["Ga", 0.1667, 0.8333, 0.385], ["Ga", 0.0, 0.0, 0.385], ["Ga", 0.1667, 0.3333, 0.385], ["Ga", 0.3333, 0.6667, 0.385], ["Ga", 0.3333, 0.1667, 0.385], ["Ga", 0.5, 0.5, 0.385], ["Ga", 0.6667, 0.8333, 0.385], ["Ga", 0.5, 0.0, 0.385], ["Ga", 0.6667, 0.3333, 0.385], ["Ga", 0.8333, 0.6667, 0.385], ["Ga", 0.8333, 0.1667, 0.385], ["N", 0.1667, 0.6667, 0.3711], ["N", 0.3333, 1.0, 0.3711], ["N", 0.1667, 0.1667, 0.3711], ["N", 0.3333, 0.5, 0.3711], ["N", 0.5, 0.8333, 0.3711], ["N", 0.5, 0.3333, 0.3711], ["N", 0.6667, 0.6667, 0.3711], ["N", 0.8333, 1.0, 0.3711], ["N", 0.6667, 0.1667, 0.3711], ["N", 0.8333, 0.5, 0.3711], ["N", 0.0, 0.8333, 0.3711], ["N", 1.0, 0.3333, 0.3711], ["H", 0.3333, 1.0, 0.3489], ["H", 0.1667, 0.1667, 0.3489], ["H", 0.3333, 0.5, 0.3489], ["H", 0.5, 0.8333, 0.3489], ["H", 0.6667, 0.6667, 0.3489], ["H", 0.6667, 0.1667, 0.3489], ["H", 0.8333, 0.5, 0.3489], ["H", 0.0, 0.8333, 0.3489], ["H", 1.0, 0.3333, 0.3489], ["Ga", 0.0037, 0.5033, 0.9947], ["Ga", 0.1656, 0.8308, 0.9978], ["Ga", 0.9957, 0.9992, 0.9984], ["Ga", 0.1662, 0.334, 0.0065], ["Ga", 0.3322, 0.6687, 0.9994], ["Ga", 0.3322, 0.1666, 0.9978], ["Ga", 0.5004, 0.4983, 0.0006], ["Ga", 0.6668, 0.8349, 0.9995], ["Ga", 0.5, 0.0004, 0.0068], ["Ga", 0.668, 0.3345, 0.9979], ["Ga", 0.8343, 0.6674, 0.0065], ["Ga", 0.8351, 0.1677, 0.9983], ["N", 0.1649, 0.6657, 0.0135], ["N", 0.3317, 0.0001, 0.0136], ["N", 0.1654, 0.1654, 0.0137], ["N", 0.334, 0.5016, 0.0145], ["N", 0.5, 0.8334, 0.0149], ["N", 0.5, 0.3307, 0.0138], ["N", 0.6669, 0.6678, 0.0146], ["N", 0.8324, 0.0013, 0.0141], ["N", 0.6685, 0.1686, 0.0137], ["N", 0.8361, 0.5, 0.013], ["N", 0.0014, 0.8356, 0.014], ["N", 0.9996, 0.3365, 0.0134], ["Ga", 0.1656, 0.666, 0.0555], ["Ga", 0.3314, 0.9999, 0.0566], ["Ga", 0.1666, 0.1651, 0.0566], ["Ga", 0.3344, 0.5015, 0.0571], ["Ga", 0.5, 0.8321, 0.0572], ["Ga", 0.5001, 0.3323, 0.0558], ["Ga", 0.6659, 0.6671, 0.0572], ["Ga", 0.8334, 0.0005, 0.056], ["Ga", 0.6685, 0.1684, 0.0566], ["Ga", 0.8343, 0.4985, 0.0562], ["Ga", 0.0018, 0.8351, 0.0567], ["Ga", 0.9984, 0.3343, 0.0563], ["N", 0.0, 0.5, 0.0705], ["N", 0.1667, 0.8333, 0.0705], ["N", 0.0, 0.0, 0.0705], ["N", 0.1667, 0.3333, 0.0705], ["N", 0.3333, 0.6667, 0.0705], ["N", 0.3333, 0.1667, 0.0705], ["N", 0.5, 0.5, 0.0705], ["N", 0.6667, 0.8333, 0.0705], ["N", 0.5, 0.0, 0.0705], ["N", 0.6667, 0.3333, 0.0705], ["N", 0.8333, 0.6667, 0.0705], ["N", 0.8333, 0.1667, 0.0705], ["Ga", 0.0, 0.5, 0.1132], ["Ga", 0.1667, 0.8333, 0.1132], ["Ga", 0.0, 0.0, 0.1132], ["Ga", 0.1667, 0.3333, 0.1132], ["Ga", 0.3333, 0.6667, 0.1132], ["Ga", 0.3333, 0.1667, 0.1132], ["Ga", 0.5, 0.5, 0.1132], ["Ga", 0.6667, 0.8333, 0.1132], ["Ga", 0.5, 0.0, 0.1132], ["Ga", 0.6667, 0.3333, 0.1132], ["Ga", 0.8333, 0.6667, 0.1132], ["Ga", 0.8333, 0.1667, 0.1132], ["N", 0.1667, 0.6667, 0.1271], ["N", 0.3333, 1.0, 0.1271], ["N", 0.1667, 0.1667, 0.1271], ["N", 0.3333, 0.5, 0.1271], ["N", 0.5, 0.8333, 0.1271], ["N", 0.5, 0.3333, 0.1271], ["N", 0.6667, 0.6667, 0.1271], ["N", 0.8333, 1.0, 0.1271], ["N", 0.6667, 0.1667, 0.1271], ["N", 0.8333, 0.5, 0.1271], ["N", 0.0, 0.8333, 0.1271], ["N", 1.0, 0.3333, 0.1271], ["Ga", 0.1667, 0.6667, 0.1698], ["Ga", 0.3333, 1.0, 0.1698], ["Ga", 0.1667, 0.1667, 0.1698], ["Ga", 0.3333, 0.5, 0.1698], ["Ga", 0.5, 0.8333, 0.1698], ["Ga", 0.5, 0.3333, 0.1698], ["Ga", 0.6667, 0.6667, 0.1698], ["Ga", 0.8333, 1.0, 0.1698], ["Ga", 0.6667, 0.1667, 0.1698], ["Ga", 0.8333, 0.5, 0.1698], ["Ga", 0.0, 0.8333, 0.1698], ["Ga", 1.0, 0.3333, 0.1698], ["N", 0.0, 0.5, 0.1837], ["N", 0.1667, 0.8333, 0.1837], ["N", 0.0, 0.0, 0.1837], ["N", 0.1667, 0.3333, 0.1837], ["N", 0.3333, 0.6667, 0.1837], ["N", 0.3333, 0.1667, 0.1837], ["N", 0.5, 0.5, 0.1837], ["N", 0.6667, 0.8333, 0.1837], ["N", 0.5, 0.0, 0.1837], ["N", 0.6667, 0.3333, 0.1837], ["N", 0.8333, 0.6667, 0.1837], ["N", 0.8333, 0.1667, 0.1837], ["Ga", 0.0, 0.5, 0.2264], ["Ga", 0.1667, 0.8333, 0.2264], ["Ga", 0.0, 0.0, 0.2264], ["Ga", 0.1667, 0.3333, 0.2264], ["Ga", 0.3333, 0.6667, 0.2264], ["Ga", 0.3333, 0.1667, 0.2264], ["Ga", 0.5, 0.5, 0.2264], ["Ga", 0.6667, 0.8333, 0.2264], ["Ga", 0.5, 0.0, 0.2264], ["Ga", 0.6667, 0.3333, 0.2264], ["Ga", 0.8333, 0.6667, 0.2264], ["Ga", 0.8333, 0.1667, 0.2264], ["N", 0.1667, 0.6667, 0.2403], ["N", 0.3333, 1.0, 0.2403], ["N", 0.1667, 0.1667, 0.2403], ["N", 0.3333, 0.5, 0.2403], ["N", 0.5, 0.8333, 0.2403], ["N", 0.5, 0.3333, 0.2403], ["N", 0.6667, 0.6667, 0.2403], ["N", 0.8333, 1.0, 0.2403], ["N", 0.6667, 0.1667, 0.2403], ["N", 0.8333, 0.5, 0.2403], ["N", 0.0, 0.8333, 0.2403], ["N", 1.0, 0.3333, 0.2403], ["H", 0.3333, 1.0, 0.2626], ["H", 0.1667, 0.1667, 0.2626], ["H", 0.3333, 0.5, 0.2626], ["H", 0.5, 0.8333, 0.2626], ["H", 0.6667, 0.6667, 0.2626], ["H", 0.6667, 0.1667, 0.2626], ["H", 0.8333, 0.5, 0.2626], ["H", 0.0, 0.8333, 0.2626], ["H", 1.0, 0.3333, 0.2626], ["O", 0.7372, 0.9618, 0.8149], ["O", 0.3975, 0.0564, 0.8511], ["Y", 0.4963, 0.8516, 0.8108], ["Lu", 0.8527, 0.6744, 0.7533], ["Y", 0.5374, 0.8317, 0.6795], ["Y", 0.5574, 0.3314, 0.7463], ["O", 0.4875, 0.6526, 0.8199], ["O", 0.8537, 0.6417, 0.8012], ["Lu", 0.5001, 0.0172, 0.8872], ["Lu", 0.398, 0.4397, 0.8077], ["Y", 0.6785, 0.1815, 0.6794], ["O", 0.4979, 0.0053, 0.6534], ["O", 0.5676, 0.8331, 0.7613], ["O", 0.5368, 0.875, 0.8586], ["O", 0.9636, 0.9884, 0.7117], ["O", 0.1338, 0.5064, 0.725], ["O", 0.3449, 0.6383, 0.9036], ["O", 0.1395, 0.8739, 0.6448], ["O", 0.7141, 0.0837, 0.9037], ["Y", 0.6264, 0.5838, 0.6825], ["Y", 0.7771, 0.976, 0.866], ["O", 0.1494, 0.9605, 0.8178], ["O", 0.6976, 0.3592, 0.6533], ["Lu", 0.9982, 0.0275, 0.8093], ["Lu", 0.8122, 0.9989, 0.9339], ["Lu", 0.9963, 0.8681, 0.6777], ["O", 0.2438, 0.0526, 0.693], ["O", 0.3453, 0.6784, 0.9606], ["O", 0.5933, 0.5278, 0.7761], ["O", 0.5504, 0.2319, 0.8987], ["O", 0.0178, 0.3725, 0.8957], ["O", 0.6737, 0.7741, 0.8996], ["Y", 0.085, 0.7413, 0.801], ["Y", 0.7869, 0.9426, 0.7418], ["Lu", 0.5026, 0.6543, 0.9341], ["O", 0.1652, 0.3225, 0.6544], ["O", 0.6207, 0.1999, 0.7237], ["O", 0.8043, 0.1305, 0.6495], ["Y", 0.9591, 0.1538, 0.6817], ["Lu", 0.7013, 0.4356, 0.8139], ["O", 0.6563, 0.8285, 0.9605], ["O", 0.1077, 0.6962, 0.8462], ["O", 0.9841, 0.9919, 0.9594], ["O", 0.6967, 0.0074, 0.7056], ["O", 0.4999, 0.4761, 0.9016], ["Y", 0.3184, 0.2743, 0.6809], ["Y", 0.1992, 0.6858, 0.9291], ["O", 0.8397, 0.1744, 0.9593], ["O", 0.3106, 0.4791, 0.7711], ["Y", 0.7879, 0.1841, 0.8042], ["O", 0.9997, 0.5748, 0.7653], ["O", 0.3132, 0.3926, 0.8517], ["O", 0.0789, 0.7262, 0.6965], ["Y", 0.1632, 0.0477, 0.7395], ["Y", 0.2111, 0.5146, 0.6806], ["O", 0.38, 0.1187, 0.7571], ["Y", 0.4663, 0.618, 0.869], ["O", 0.9953, 0.0205, 0.6507], ["O", 0.8692, 0.8702, 0.7769], ["O", 0.1377, 0.1653, 0.7759], ["Y", 0.1084, 0.2471, 0.8783], ["Y", 0.1413, 0.9877, 0.9297], ["Y", 0.2873, 0.8901, 0.6753], ["O", 0.8997, 0.207, 0.7622], ["Lu", 0.1282, 0.3294, 0.7518], ["O", 0.0513, 0.512, 0.6493], ["O", 0.4785, 0.4056, 0.7119], ["O", 0.896, 0.3229, 0.6948], ["Y", 0.7199, 0.7333, 0.8123], ["Y", 0.828, 0.3235, 0.9252], ["O", 0.4397, 0.6207, 0.6976], ["O", 0.0131, 0.8154, 0.9002], ["O", 0.7215, 0.3367, 0.7762], ["O", 0.8671, 0.8457, 0.8476], ["Y", 0.5046, 0.9991, 0.7471], ["O", 0.9722, 0.1663, 0.8395], ["O", 0.3208, 0.1627, 0.9585], ["O", 0.5021, 0.4994, 0.9618], ["O", 0.166, 0.269, 0.7113], ["O", 0.8388, 0.6696, 0.655], ["O", 0.3737, 0.8456, 0.7142], ["O", 0.0093, 0.5022, 0.9555], ["Y", 0.902, 0.5231, 0.677], ["O", 0.2953, 0.8945, 0.9048], ["O", 0.3051, 0.8327, 0.7824], ["O", 0.8461, 0.502, 0.8953], ["O", 0.3319, 0.7124, 0.6531], ["Lu", 0.1746, 0.7116, 0.7381], ["O", 0.241, 0.1419, 0.8888], ["Y", 0.8005, 0.6771, 0.8844], ["Y", 0.5006, 0.3294, 0.9344], ["Lu", 0.3729, 0.0763, 0.8046], ["O", 0.7824, 0.5072, 0.7191], ["O", 0.1625, 0.8316, 0.9591], ["Y", 0.1714, 0.9068, 0.8659], ["O", 0.6429, 0.5512, 0.8464], ["O", 0.4691, 0.4416, 0.6508], ["O", 0.6536, 0.7744, 0.6519], ["O", 0.4685, 0.2912, 0.817], ["O", 0.5622, 0.0646, 0.795], ["O", 0.9558, 0.056, 0.8994], ["O", 0.7119, 0.7237, 0.7237], ["Lu", 0.4365, 0.2823, 0.8669], ["Y", 0.8702, 0.3776, 0.7407], ["O", 0.0743, 0.833, 0.7519], ["Y", 0.4916, 0.6178, 0.7442], ["Y", 0.9737, 0.4848, 0.8637], ["O", 0.6759, 0.3368, 0.9587], ["O", 0.8137, 0.349, 0.834]]}, "definitions": "The barrier for holes is the channel's valence edge less the insulator's, and that for electrons is the insulator's conduction edge less the channel's. By our own rule, the glass's valence edge passes over one filled level for every 20 anions, which in oxides usually puts it 0.2 to 0.7 eV under the highest, and with nitrogen can put it further. Its conduction edge passes over up to as many empty levels that are spread over fewer than ten atoms.", "run_times": ["r²SCAN and HSE06 on the channel's crystal (4 atoms): 11 s on 16 vCPUs (Intel Xeon).", "melt, quench and vibrations of the glass with PET-MAD, 6 runs (100 atoms): 2,260 to 3,544 s each on 4 vCPUs (AMD EPYC).", "r²SCAN relaxation of the glass in the DFT code, 6 runs (100 atoms): 144 to 1,182 s each on 16 vCPUs (AMD EPYC, Intel Xeon).", "levels of the glass in the DFT code, once with HSE06 and twice with dielectric-dependent PBE0, 6 runs (100 atoms): 409 to 919 s each on 16 vCPUs (AMD EPYC, Intel Xeon).", "melt and quench of the insulator on the channel with PET-MAD, 10 runs (277 atoms): 638 to 1,367 s each on 16 vCPUs (AMD EPYC, Intel Xeon).", "r²SCAN relaxation of the stack in the DFT code, 10 runs (367 atoms): 310 to 1,149 s each on 16 vCPUs (AMD EPYC, Intel Xeon)."]}